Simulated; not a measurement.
{"formula": "TlMnCl3", "space_group": "Pm-3m", "property": "electric field gradients and quadrupole couplings", "method": {"name": "r²SCAN+U+rVV10 (U = 1.7 eV on Mn)", "program": "dft", "known_error": "In our tests on 74 crystals, none a known magnet or with a U, 83 quadrupole couplings lay typically 10% from the measured ones, but small ones can be far off, and in four salts with nearly degenerate d orbitals Fe's Mössbauer splittings were mostly 1.6 to 3 times too large."}, "notes": ["The gradients are for atoms at rest. Vzz is the tensor's principal value of largest size. A coupling is the size of eQVzz/h, for the isotope's tabulated quadrupole moment Q (Stone, IAEA, INDC(NDS)-0833, 2021).", "Spin–orbit coupling is left out, which can move the gradients at and beside Tl. In our tests it moved some heavy elements' by next to nothing, and Bi's in Bi₂Se₃ by over half.", "The gradients are those of the magnetic state, whose order, uneven filling of the orbitals or slight distortion can give a site a gradient or an asymmetry that the structure's symmetry forbids. Where it makes a site's atoms differ, the largest is given. An NQR line leaves out the hyperfine field of that order, which would split it.", "The remaining notes are on the crystal's structure and ground state.", "A real form can lie above another if it is made at high pressure or temperature. DFT can also misrank two forms, as r²SCAN puts rutile above anatase, and hcp Co above bcc.", "In our tests on five chlorides and bromides, the gap in r²SCAN with a U was up to 1.5 eV too narrow.", "With spin–orbit coupling a gap in r²SCAN+U+rVV10 is usually too narrow, so it needn't be nearer the real one than the gap without.", "r²SCAN+U+rVV10 can choose the wrong magnetic order, or give one to a crystal that really has none."], "caution": "The crystal's structure or ground state is in some doubt; see the notes after the results.", "values": {"sites": {"Tl": {"Vzz_1e21_V_per_m2": 0.0}, "Mn": {"Vzz_1e21_V_per_m2": 0.0}, "Cl": {"Vzz_1e21_V_per_m2": 8.51, "asymmetry": 0.0, "Vzz_axis": "along ⟨100⟩ (towards a neighbouring Mn)", "isotope": "35Cl", "quadrupole_coupling_size_MHz": 16.8, "highest_NQR_line_MHz": 8.4}}}, "structure": {"cell": {"a": 4.989}, "sites": [["Tl", "1a", 0, 0, 0], ["Mn", "1b", 0.5, 0.5, 0.5], ["Cl", "3c", 0, 0.5, 0.5]], "relaxed_in": "r²SCAN+U+rVV10 (U = 1.7 eV on Mn)", "starting_structure": "a calculated one from the Materials Project"}, "ground_state": {"method": "r²SCAN+U+rVV10", "program": "dft", "energy_above_hull_meV_per_atom": 16, "magnetic_order": "antiferromagnetic"}, "notes_on_the_results": {"notes": ["Among the atoms of Cl, Vzz lies along 3 different directions.", "By Löwdin's projections, Cl's p orbital along the axis of Vzz holds 1.81 electrons, and the two across it 1.89 each on average. These counts move charge from anions to cations, so they compare only between sites with like neighbours, and to about 0.03 electron. In our tests an imbalance of under 0.2 electron followed the gradient poorly.", "The remaining notes are on the crystal's structure and ground state.", "The crystal lies 16 meV per atom above another structure of this formula, one from the Materials Project in space group Pnma."]}, "run_times": {"this_property": ["r²SCAN+U+rVV10 single point with electric field gradients (10 atoms, 6×6×6 k-mesh, spin-polarised): 23 s on 4 vCPUs (AMD EPYC).", "r²SCAN+U+rVV10 single point (10 atoms, 6×6×6 k-mesh, spin-polarised): 26 s on 4 vCPUs (AMD EPYC).", "Together these used 3.3 vCPU-minutes."]}}